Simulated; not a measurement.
{"formula": "Ba3Zn", "space_group": "Cmcm", "property": "plasma frequency and Fermi velocity", "method": {"name": "r²SCAN+rVV10", "program": "The DFT code and BoltzTraP2 26.3.1", "known_error": "In our tests on 28 metals, its plasma frequencies missed the measured ones by 13% in the median and were mostly too high, most of all in the magnets Fe and FeSn, at 1.7 and 2.6 times the measured."}, "notes": ["BoltzTraP2 interpolated the bands from 264 irreducible k-points. The sums over the Fermi surface are at 300 K, without spin–orbit coupling. The plasma frequency is Drude's, unscreened. All electrons are taken to have one mean free path λ, which isn't calculated. Correlations that make electrons heavier are left out.", "These are the figures of the magnetic order that is given, and can change much with that order.", "The remaining notes are on the crystal's structure and ground state.", "r²SCAN+rVV10 can give a metal moments that are too large, or that the real one lacks, and can choose the wrong order."], "caution": "The crystal's structure or ground state is in some doubt; see the notes after the results.", "values": {"plasma_frequency_eV": 1.73, "rms_fermi_velocity_1e5_m_per_s": 2.74, "resistivity_times_mean_free_path_1e-16_ohm_m2": 49.1, "lowest_plasma_frequency_eV": 1.33, "highest_plasma_frequency_eV": 2.01, "resistivity_times_mean_free_path_along_best_axis_1e-16_ohm_m2": 39.4, "resistivity_times_mean_free_path_along_worst_axis_1e-16_ohm_m2": 74.1, "spin_polarisation_of_current_percent": 7}, "structure": {"cell": {"a": 4.661, "b": 14.726, "c": 11.202}, "sites": [["Ba", "4c", 0, 0.0733, 0.25], ["Ba", "8f", 0, 0.3565, 0.0678], ["Zn", "4c", 0, 0.7483, 0.25]], "relaxed_in": "r²SCAN+rVV10", "starting_structure": "a calculated one from the Alexandria database"}, "ground_state": {"method": "r²SCAN+rVV10", "program": "dft", "energy_above_hull_meV_per_atom": 39, "magnetic_order": "ferromagnetic"}, "notes_on_the_results": {"notes": ["The plasma frequency is 2.01 eV along a, 1.77 along c and 1.33 along b, with a root mean square of 1.73.", "The resistivity times λ is 39.4 × 10⁻¹⁶ Ω m² along a, 45.0 along c and 74.1 along b, with a harmonic mean of 49.1.", "The mean plasma frequency is 1.26 eV for the majority spin and 1.18 eV for the minority spin, which add in squares. In these sums the two spins have 0.45 and 0.28 states per eV and atom, with root-mean-square velocities of 2.56 and 3.01 × 10⁵ m/s. With one relaxation time, the current's spin polarisation is 7%, in favour of the majority spin.", "The remaining notes are on the crystal's structure and ground state.", "Another structure of this formula, one from Alexandria in space group P4/mmm, lies 23 meV per atom below the crystal."]}, "run_times": {"this_property": ["r²SCAN+rVV10 single point with band energies, 5 runs (8 atoms, 288 k-points, spin-polarised): from 42 s (bands at 264 k-points) to 55 s (bands at 320 k-points) on 16 vCPUs, summing to 4.2 min.", "BoltzTraP2, band interpolation and Boltzmann transport, 3 runs (8 atoms, 13 bands): from 3 s (52 irreducible k-points) to 4 s (264 irreducible k-points) on 4 vCPUs (AMD EPYC), summing to 10 s.", "Together these used 67 vCPU-minutes."]}}